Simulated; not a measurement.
{"formula": "LiAg3TiSe4", "space_group": "P-43m", "property": "effective masses", "method": {"name": "r²SCAN+rVV10 without spin–orbit coupling or phonons, as the bare bands' conductivity masses, averaged over each edge's carriers at 300 K", "program": "The DFT code and BoltzTraP2 26.3.1", "known_error": "In our tests against HSE06 with spin–orbit coupling, r²SCAN's mean masses were 8% off for the electrons of 12 semiconductors and 13% off for the holes of nine, which were mostly too light."}, "notes": ["The distance to the next band is the least at one k-point, among the states within 0.1 eV of the edge.", "Spin–orbit coupling splits a degenerate valence top, and in our tests on nine cubic crystals made the holes' density-of-states mass 1.8 times lighter.", "The remaining notes are on the crystal's structure and ground state.", "r²SCAN+rVV10 puts Cu's and Ag's filled d levels too high, so such a compound's gap is typically 0.6 to 1.1 eV too narrow, and can close."], "structure": {"cell": {"a": 6.077}, "sites": [["Li", "1a", 0, 0, 0], ["Ag", "3c", 0, 0.5, 0.5], ["Ti", "1b", 0.5, 0.5, 0.5], ["Se", "4e", 0.2645, 0.2645, 0.2645]], "relaxed_in": "r²SCAN+rVV10", "starting_structure": "a calculated one, made by putting other elements into a structure from the Materials Project or the Crystallography Open Database and relaxing it with the learned potential PET-OMat"}, "values": {"electron_mass_mₑ": 1.9, "electron_density_of_states_mass_mₑ": 4.0, "effective_density_of_conduction_states_at_300_K_per_cm3": 2e+20, "conduction_bottom_at": "X", "distance_to_the_next_conduction_band_eV": 0.21, "hole_mass_mₑ": 0.71, "hole_density_of_states_mass_mₑ": 1.7, "effective_density_of_valence_states_at_300_K_per_cm3": 5.3e+19, "valence_top_at": "R", "distance_to_the_next_valence_band_eV": 0.0}, "ground_state": {"method": "r²SCAN+rVV10", "program": "dft", "energy_above_hull_meV_per_atom": 59, "magnetic_order": "none"}, "notes_on_the_results": {"notes": ["Three bands meet at the valence top, to within 5 meV."]}, "run_times": {"this_property": ["r²SCAN+rVV10 single point with band energies, 2 runs (9 atoms, 54 k-points): 12 s (bands at 19 k-points) and 16 s (bands at 45 k-points) on 4 vCPUs (Intel Xeon).", "r²SCAN+rVV10 single point with band energies, 4 runs (9 atoms, 54 k-points): from 14 s (bands at 167 k-points) to 28 s (bands at 320 k-points) on 16 vCPUs, summing to 81 s.", "BoltzTraP2, band interpolation and Boltzmann transport (9 atoms, 7 bands, 297 irreducible k-points): 10 s on 4 vCPUs (AMD EPYC).", "Together these used 24 vCPU-minutes."]}}